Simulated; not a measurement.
{"formula": "V2O5", "space_group": "Pmmn", "property": "point defect", "of": {"defect": "S on O's site", "site": ["O", "4e", 0.25, 0.1032, 0.4852]}, "method": {"name": "r²SCAN+rVV10 supercell at one k-point, searched from several starting structures in PBEsol, corrected for its size, and set against HSE06's band edges", "program": "VASP 6.6.1, with our DFT code for the band edges and the permittivity, and pydefect 0.10.1 for the correction", "known_error": "This sort of defect wasn't checked systematically, but donors' levels deeper than 0.1 eV were 0.4 eV from measured ones on average, and anion vacancies' 0.6 eV; formation energies were 0.5 eV off for Schottky and Frenkel pairs, nearly all in halides, and a like calculation of neutral oxygen vacancies was 0.8 eV off."}, "notes": ["Charges from +4 to −2 were calculated, in a supercell of 112 atoms whose images lie 11.0 Å apart. There, at one mean-value k-point, away from Γ, VASP relaxed 26 defect structures with PBEsol, and then, with r²SCAN+rVV10, the best at each charge that the defect held. A relaxation stops, often at its first step in the second functional, once it is predicted to gain under 4 meV more in the first or 8 meV in the second, and that gain is counted. One that runs out of steps may have up to 50 meV left. The size correction (after Kumagai and Oba) uses a static permittivity of 5 to 27 by axis. Of three sites it is on the one that is lowest at a charge of 0, by 0.49 and 0.70 eV in PBEsol. Its other charges were started only there, and on another site its levels may differ.", "The remaining notes are on the crystal's structure and ground state.", "A real form can lie above another if it is made at high pressure or temperature. DFT can also misrank two forms, as r²SCAN puts rutile above anatase, and hcp Co above bcc.", "In our tests on thirteen oxides of pentavalent V, the gap in r²SCAN was from 13% narrower than the measured one to 30% wider, and more often wider."], "caution": "Some of these results are doubtful; see the notes after them.", "structure": {"origin_choice": 2, "cell": {"a": 3.535, "b": 11.563, "c": 4.222}, "sites": [["V", "4e", 0.25, 0.1018, 0.1119], ["O", "2a", 0.25, 0.25, 0.0065], ["O", "4e", 0.25, 0.1032, 0.4852], ["O", "4e", 0.25, 0.5687, 0.9962]], "relaxed_in": "r²SCAN+rVV10", "starting_structure": "a measured one from the Crystallography Open Database"}, "values": {"host_band_gap_eV": 3.26, "stable_charges": [4, 3, 0], "further_charges_may_be_stable": true, "transition_levels": [{"charges": "+4/+3", "above_valence_band_eV": 1.76, "below_conduction_band_eV": 1.5}, {"charges": "+3/0", "above_valence_band_eV": 2.14, "below_conduction_band_eV": 1.12}], "formation_energy_with_fermi_level_at_valence_band_top_eV": {"+4": -3.88, "+3": -2.12, "+2": 0.11, "+1": 2.58, "0": 4.3}, "formation_energy_with_fermi_level_in_mid_gap_eV": null, "growth_for_these_energies": {"favours_the_defect": "most", "chemical_potentials_from_elements_at_0_K_eV": {"S": -2.34, "O": -1.1}, "in_equilibrium_with": ["solid V₃O₇ from the Materials Project", "solid VO(SO₄) from the Materials Project"]}, "unpaired_electrons": {"+4": 0, "+3": 1, "0": 0}, "capture_of_a_carrier": {"charge_before": 0, "captures": "hole", "zero_phonon_line_eV": 1.72, "relaxation_energy_eV": 0.78, "mean_phonon_energy_meV": 69, "huang_rhys_factor": 11.2, "classical_barrier_to_nonradiative_capture_eV": 0.29, "emission_peak_if_radiative_eV": 0.94, "emission_width_at_300_K_eV": 0.58}}, "ground_state": {"method": "r²SCAN+rVV10", "program": "our DFT code", "energy_above_hull_meV_per_atom": 13, "magnetic_order": "none"}, "notes_on_the_results": {"notes": ["Aligned by the mean electrostatic potential, HSE06's valence-band top lies 0.66 eV below r²SCAN+rVV10's, and its conduction-band bottom 0.59 eV above r²SCAN+rVV10's, whose gap is 2.01 eV with the supercell's settings. Unless it is said below, a deep level stays put while those edges move, so its depth changes by that edge's shift.", "The level (+3/0) takes more than one electron at once (negative U), and there the charge +2 lies 0.09 eV higher and +1 lies 0.42 eV higher.", "At a charge of 0, it has 1 V at 2.00 Å, where O had 1 V at 1.58 Å, and lies 0.3 Å off the site. At a charge of +3, with one unpaired electron and 66% of the atoms' spin on one V, it has 2 O at 1.65 Å, where O had 1 V at 1.58 Å (of which 1 V is now 2.48 Å away), and lies 1.3 Å off the site, and one V atom has moved 1.2 Å away from the defect's site. At a charge of +4, it has 2 O at 1.66 Å, where O had 1 V at 1.58 Å (of which 1 V is now 2.45 Å away), and lies 1.3 Å off the site, and one V atom has moved 1.1 Å away from the defect's site.", "At a charge of +2 it or the atoms near it can rearrange, but the best such structure that was found misses being stable by 0.09 eV where it comes nearest: it has 1 O at 1.69 Å, where O had 1 V at 1.58 Å (of which 1 V is now 2.21 Å away), and lies 1.0 Å off the site, and one V atom has moved 0.8 Å away from the defect's site.", "At a charge of 0 the defect can capture a hole from the valence-band top, which frees 1.72 eV. The atoms then move, by 2.7 amu^½ Å in mass-weighted distance, and give 0.78 eV to phonons, so the emission peaks at 0.94 eV. Of that relaxation, 0.22 eV is the correction for the cell's size, mostly for the ions' polarisation beyond it. The motion and its forces are only those within the cell. By the forces that set off that motion, the phonons' mean energy is 69 meV, and so the Huang–Rhys factor is 11. That makes the band 0.55 eV wide at half its height in the cold, and 0.58 eV at 300 K. The two states' parabolas cross 0.29 eV up, which is the classical barrier to capture without light. Any error in HSE06's gap passes into these energies. This capture is at the level (+1/0), 1.72 eV above the valence-band top and 1.54 eV below the conduction-band bottom. That isn't among the levels above, since the state at a charge of +1 misses being stable by 0.42 eV where it comes nearest. In that state, with one unpaired electron and 56% of the atoms' spin on one S, it has 1 V at 2.15 Å, where O had 1 V at 1.58 Å. Stiff modes rule the phonons' mean energy, so the Huang–Rhys factor is a lower bound. The hole is taken from its band's edge, though by this method it first traps itself in this crystal, by 0.38 eV, which would lower the zero-phonon line by as much. In our tests in GaN, this method's emission peaks were 0.15 to 0.9 eV too low.", "These numbers aren't settled, and are only for information. In mid-gap the formation energy came out at 2.64 eV.", "O₂ is taken as no richer than at 1000 K and 1 bar, and all else is at 0 K. With the Fermi level less than 0.97 eV above the valence-band top its energy is below zero, so it would form until it had pushed the Fermi level back.", "No charge more positive than +4 was calculated, though it may reach one, so a level may be missing, and the formation energy too high. An electron that might trap itself beside it wasn't sought. Only the nearest neighbours are listed, so longer bonds may be left out. In such a compound of V, HSE06's gap may be too wide as well as too narrow, and the levels' depths err with it. The edges' error also passes into the formation energies of charged states, and of those with a shallow or localised carrier.", "The remaining notes are on the crystal's structure and ground state.", "The crystal's relaxation began in space group Pmn2_1 with 14 atoms in the primitive cell, and ended within 0.03 Å of the higher symmetry of space group Pmmn.", "The crystal lies 13 meV per atom above another structure of this formula, one from our own calculations in space group P4/n."]}, "run_times": {"this_property": ["Our DFT code, r²SCAN single point, 2 runs (14 atoms): 6 s (48 k-points) and 9 s (224 k-points) on 4 vCPUs (AMD EPYC).", "Our DFT code, r²SCAN single point with band energies (14 atoms, 48 k-points, bands at 97 k-points): 7 s on 16 vCPUs (AMD EPYC).", "Our DFT code, r²SCAN single point with band energies, 3 runs (14 atoms): from 8 s (48 k-points, bands at 31 k-points) to 9 s (120 k-points, bands at 4 k-points) on 4 vCPUs (AMD EPYC), summing to 25 s.", "Our DFT code, HSE06 single point with band energies (14 atoms, 64 k-points, bands at 3 k-points): 49 s on 16 vCPUs (AMD EPYC).", "Our DFT code, r²SCAN DFPT Γ-point phonons, permittivity and Born charges with their ground state (14 atoms, 100 k-points, further k-points of its own for the field's response): 31 s on 16 vCPUs (AMD EPYC).", "pydefect, finite-size charge corrections, 32 runs: 2 to 11 s each on 4 vCPUs, summing to 1.8 min.", "Its runs, timed or not, include those on the perfect crystal, and any on an element, but not those behind its hull of competing phases."]}}